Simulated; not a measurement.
{"formula": "KAlH4P4O14", "space_group": "P-1", "property": "spin–orbit splittings at the band edges", "method": {"name": "r²SCAN with spin–orbit coupling", "program": "dft", "known_error": "In our tests on 11 semiconductors with no atom heavier than tellurium, r²SCAN's split-off energies were typically 5% under the measured ones (in Carrier and Wei, arXiv:cond-mat/0403409), while its gaps are usually too narrow, and its spin splittings have had only one test against measurement (Sakano et al., arXiv:1205.3005)."}, "notes": ["The bands, and so the gap, were made self-consistent with spin–orbit coupling, with no atom moved.", "The crystal has an inversion, which with time reversal keeps every level twofold, so no band's spins are split.", "Coordinates of k are in the reciprocal axes of the conventional cell.", "The remaining notes are on the crystal's structure and ground state.", "The gap in r²SCAN+rVV10 is typically 20 to 30% too narrow, by our tests."], "structure": {"cell": {"a": 4.849, "b": 7.377, "c": 7.648, "alpha": 82.54, "beta": 84.25, "gamma": 74.63}, "sites": [["K", "1a", 0, 0, 0], ["Al", "1c", 0, 0.5, 0], ["H", "2i", 0.1224, 0.7878, 0.4156], ["H", "2i", 0.3093, 0.9965, 0.616], ["P", "2i", 0.3156, 0.2368, 0.3175], ["P", "2i", 0.4214, 0.6085, 0.2294], ["O", "2i", 0.1667, 0.2779, 0.1478], ["O", "2i", 0.1638, 0.1614, 0.4794], ["O", "2i", 0.2483, 0.629, 0.0709], ["O", "2i", 0.2644, 0.4111, 0.8129], ["O", "2i", 0.3054, 0.7807, 0.3364], ["O", "2i", 0.3696, 0.4319, 0.3606], ["O", "2i", 0.3817, 0.8982, 0.7174]], "relaxed_in": "r²SCAN+rVV10", "starting_structure": "a calculated one from the Materials Project"}, "values": {"r²SCAN_gap_without_the_coupling_eV": 6.64, "r²SCAN_gap_with_the_coupling_eV": 6.64, "valence_top_at": "zone-boundary point k = (0.5, 0, 0.5)", "conduction_bottom_at": "Γ", "valence_spin_splitting_meV": 0, "valence_spin_splitting_coefficient_α_eV_Å": 0, "conduction_spin_splitting_meV": 0, "conduction_spin_splitting_coefficient_α_eV_Å": 0}, "ground_state": {"method": "r²SCAN+rVV10", "program": "dft", "energy_above_hull_meV_per_atom": 0, "magnetic_order": "none"}, "notes_on_the_results": {"notes": ["Without the coupling, neither edge is a threefold level that lies clear of the other bands, so no split-off energy is given."]}, "run_times": {"this_property": ["r²SCAN single point (24 atoms, 40 k-points): 15 s on 4 vCPUs (AMD EPYC).", "r²SCAN single point (24 atoms, 168 k-points): 13 s on 16 vCPUs (AMD EPYC).", "r²SCAN single point with band energies, 3 runs (24 atoms, 40 k-points): from 6 s (bands at 15 k-points) to 11 s (bands at 155 k-points) on 16 vCPUs (AMD EPYC), summing to 27 s.", "r²SCAN+SOC single point with band energies (24 atoms, 40 k-points, with a search for the band edges over many further k-points): 18 s on 16 vCPUs (AMD EPYC).", "Together these used 16 vCPU-minutes."]}}